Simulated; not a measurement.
{"series": "Ru adatoms on faces of W", "what_changes": "the face", "about": "These values are gathered from the members' own records, and the series may have further members that aren't given here. A pair of members is compared in the methods that have both. The methods disagree on it if two put it in opposite orders, each by more than any stated margin, and it's otherwise too close to tell if one is within that margin. Signs are counted likewise. A percentage is null where the mean size is within the margin. Agreement between methods doesn't show that they're right.", "quantities": [{"quantity": "barrier for hopping, in the easiest direction, in eV", "methods_and_checks": ["Plane-wave PAW in the DFT code. Sites and paths were searched on a learned potential that was corrected to each member's first method, and were converged in every semilocal one, while any hybrid's values are single points. A barrier for hopping is the highest saddle on the lowest route that was found from the adatom's lowest site to a copy of it, less that site's energy. On flat faces, mostly of metals, r²SCAN+rVV10's barriers have a median error of 26% against 87 measurements, which misses our mark of 20%."], "members": [{"member": "W(100)", "note": "Its own record lists a doubt.", "r²SCAN+rVV10": 1.472, "PBEsol": 1.578, "RPBE": 1.291}, {"member": "W(110)", "r²SCAN+rVV10": 0.876, "PBEsol": 0.876, "RPBE": 0.814}, {"member": "W(211)", "note": "Its own record lists a doubt.", "PBEsol": 0.723, "r²SCAN+rVV10": 0.708, "RPBE": 0.666}], "agreement": {"margin": 0.02, "all methods": {"on_each_member's_sign": {"agree": 3, "disagree": 0}, "on_each_pair's_order": {"agree": 3, "disagree": 0}}, "PBEsol against r²SCAN+rVV10": {"on_each_member's_sign": {"agree": 3, "disagree": 0}, "on_each_pair's_order": {"agree": 3, "disagree": 0}, "mean_difference": 0.0403, "mean_absolute_difference_as_percent_of_the_mean_size": 4.0, "mean_absolute_difference_in_changes_between_members_as_percent_of_their_mean_size": 13.9}, "RPBE against r²SCAN+rVV10": {"on_each_member's_sign": {"agree": 3, "disagree": 0}, "on_each_pair's_order": {"agree": 3, "disagree": 0}, "mean_difference": -0.095, "mean_absolute_difference_as_percent_of_the_mean_size": 9.3, "mean_absolute_difference_in_changes_between_members_as_percent_of_their_mean_size": 18.2}}}, {"quantity": "barrier for hopping, in any other direction, in eV", "methods_and_checks": ["Plane-wave PAW in the DFT code. Sites and paths were searched on a learned potential that was corrected to each member's first method, and were converged in every semilocal one, while any hybrid's values are single points. A barrier for hopping is the highest saddle on the lowest route that was found from the adatom's lowest site to a copy of it, less that site's energy. On flat faces, mostly of metals, r²SCAN+rVV10's barriers have a median error of 26% against 87 measurements, which misses our mark of 20%."], "members": [{"member": "W(100)", "note": "Its own record lists a doubt.", "r²SCAN+rVV10": 1.643, "PBEsol": 1.718, "RPBE": 1.411}, {"member": "W(211)", "note": "Its own record lists a doubt.", "PBEsol": 2.028, "r²SCAN+rVV10": 1.811, "RPBE": 1.631}], "agreement": {"margin": 0.02, "all methods": {"on_each_member's_sign": {"agree": 2, "disagree": 0}, "on_each_pair's_order": {"agree": 1, "disagree": 0}}, "PBEsol against r²SCAN+rVV10": {"on_each_member's_sign": {"agree": 2, "disagree": 0}, "on_each_pair's_order": {"agree": 1, "disagree": 0}, "mean_difference": 0.146, "mean_absolute_difference_as_percent_of_the_mean_size": 8.5, "mean_absolute_difference_in_changes_between_members_as_percent_of_their_mean_size": 84.5}, "RPBE against r²SCAN+rVV10": {"on_each_member's_sign": {"agree": 2, "disagree": 0}, "on_each_pair's_order": {"agree": 1, "disagree": 0}, "mean_difference": -0.206, "mean_absolute_difference_as_percent_of_the_mean_size": 11.9, "mean_absolute_difference_in_changes_between_members_as_percent_of_their_mean_size": 31.0}}}, {"quantity": "barrier for exchange with a surface atom, in eV", "methods_and_checks": ["Plane-wave PAW in the DFT code. Sites and paths were searched on a learned potential that was corrected to each member's first method, and were converged in every semilocal one, while any hybrid's values are single points. In an exchange the adatom takes a surface atom's place, and that atom becomes the adatom. On flat faces, mostly of metals, r²SCAN+rVV10's barriers have a median error of 26% against 87 measurements, which misses our mark of 20%."], "members": [{"member": "W(100)", "note": "Its own record lists a doubt.", "r²SCAN+rVV10": 1.82, "PBEsol": 1.668, "RPBE": 1.726}, {"member": "W(211)", "note": "Its own record lists a doubt.", "PBEsol": 1.872, "r²SCAN+rVV10": 1.984, "RPBE": 1.818}], "agreement": {"margin": 0.02, "all methods": {"on_each_member's_sign": {"agree": 2, "disagree": 0}, "on_each_pair's_order": {"agree": 1, "disagree": 0}}, "PBEsol against r²SCAN+rVV10": {"on_each_member's_sign": {"agree": 2, "disagree": 0}, "on_each_pair's_order": {"agree": 1, "disagree": 0}, "mean_difference": -0.132, "mean_absolute_difference_as_percent_of_the_mean_size": 6.9, "mean_absolute_difference_in_changes_between_members_as_percent_of_their_mean_size": 24.4}, "RPBE against r²SCAN+rVV10": {"on_each_member's_sign": {"agree": 2, "disagree": 0}, "on_each_pair's_order": {"agree": 1, "disagree": 0}, "mean_difference": -0.13, "mean_absolute_difference_as_percent_of_the_mean_size": 6.8, "mean_absolute_difference_in_changes_between_members_as_percent_of_their_mean_size": 43.9}}}, {"quantity": "adsorption energy, in eV", "methods_and_checks": ["Plane-wave PAW in the DFT code. Sites and paths were searched on a learned potential that was corrected to each member's first method, and were converged in every semilocal one, while any hybrid's values are single points. An adsorption energy is from the clean slab and the free atom, and is negative where the atom binds. Against 26 measured adsorption energies of metal atoms, nearly all on metals, r²SCAN+rVV10's median error is 26% (0.53 eV; always guessing the measured median gives 15%), and it binds too strongly in 21. That misses our mark of 10%."], "members": [{"member": "W(100)", "note": "Its own record lists a doubt.", "r²SCAN+rVV10": -6.965, "PBEsol": -8.018, "RPBE": -6.404}, {"member": "W(110)", "r²SCAN+rVV10": -6.701, "PBEsol": -7.64, "RPBE": -6.224}, {"member": "W(211)", "note": "Its own record lists a doubt.", "PBEsol": -7.72, "r²SCAN+rVV10": -6.674, "RPBE": -6.146}], "agreement": {"margin": 0.02, "all methods": {"on_each_member's_sign": {"agree": 3, "disagree": 0}, "on_each_pair's_order": {"agree": 2, "disagree": 1}}, "PBEsol against r²SCAN+rVV10": {"on_each_member's_sign": {"agree": 3, "disagree": 0}, "on_each_pair's_order": {"agree": 2, "disagree": 1}, "mean_difference": -1.01, "mean_absolute_difference_as_percent_of_the_mean_size": 14.9, "mean_absolute_difference_in_changes_between_members_as_percent_of_their_mean_size": 39.2}, "RPBE against r²SCAN+rVV10": {"on_each_member's_sign": {"agree": 3, "disagree": 0}, "on_each_pair's_order": {"agree": 3, "disagree": 0}, "mean_difference": 0.522, "mean_absolute_difference_as_percent_of_the_mean_size": 7.7, "mean_absolute_difference_in_changes_between_members_as_percent_of_their_mean_size": 28.9}}}]}